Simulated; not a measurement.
{"formula": "YPd2P2", "space_group": "I4/mmm", "property": "Bader charges", "method": {"name": "r²SCAN, with Bader's analysis of the density", "program": "our DFT code", "known_error": "In our tests on over 100 crystals, our DFT code's and VASP's mean charges of an element differed by 0.01 e in the median, and by about 0.3 e at most, in perchlorates, where our DFT code's match a calculation with all the electrons."}, "notes": ["A Bader charge is not an oxidation state: in a salt it's usually smaller, and in an alloy it also counts how the atoms share the space.", "Our own script averages the atoms' charges, and gives any maximum of the density on a bond between two like atoms of a non-metal or metalloid to those atoms.", "Electrons between the atoms, as in an electride, count as an atom's unless the density has a maximum there."], "values": {"mean_charges_e": {"Y": 1.8, "Pd": -0.32, "P": -0.58}, "mean_basin_volumes_Å3": {"Y": 14.9, "Pd": 16.8, "P": 16.9}}, "structure": {"cell": {"a": 4.082, "c": 9.871}, "sites": [["Y", "2a", 0, 0, 0], ["Pd", "4d", 0, 0.5, 0.25], ["P", "4e", 0, 0, 0.3891]], "relaxed_in": "r²SCAN", "starting_structure": "a calculated one from the Materials Project"}, "ground_state": {"method": "r²SCAN", "program": "our DFT code", "energy_above_hull_meV_per_atom": 46, "magnetic_order": "none"}, "run_times": {"this_property": ["Our DFT code, r²SCAN single point with Bader charges (5 atoms, 1,125 k-points): 10 s on 4 vCPUs (AMD EPYC)."]}}